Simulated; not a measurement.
{"formula": "Au4Ga4Sn3", "space_group": "Immm", "property": "Bader charges", "method": {"name": "r²SCAN, with Bader's analysis of the density", "program": "our DFT code", "known_error": "In our tests on over 100 crystals, our DFT code's and VASP's mean charges of an element differed by 0.01 e in the median, and by about 0.3 e at most, in perchlorates, where our DFT code's match a calculation with all the electrons."}, "notes": ["Sites are numbered by element in the order of the structure's list, and are given only where an element's atoms differ by 0.05 e or more.", "A Bader charge is not an oxidation state: in a salt it's usually smaller, and in an alloy it also counts how the atoms share the space.", "Our own script averages the atoms' charges, and gives any maximum of the density on a bond between two like atoms of a non-metal or metalloid to those atoms.", "Electrons between the atoms, as in an electride, count as an atom's unless the density has a maximum there.", "The values leave out spin–orbit coupling.", "The remaining notes are on the crystal's structure and ground state.", "r²SCAN puts grey tin, the reference for Sn, about 0.1 eV per atom too far below white tin, the metal (against the real difference in Mehl et al., arXiv:2010.07168). So a metal's formation energy can be about 0.1 eV too high for each Sn atom, as our fit to measured intermetallics also finds, with a wide scatter. That changes its energy above the hull only where elemental Sn is a competing phase."], "structure": {"cell": {"a": 3.86, "b": 8.04, "c": 14.372}, "sites": [["Au", "4g", 0, 0.2245, 0], ["Au", "4i", 0, 0, 0.2793], ["Ga", "8l", 0, 0.2909, 0.1767], ["Sn", "2c", 0.5, 0.5, 0], ["Sn", "4j", 0.5, 0, 0.1059]], "relaxed_in": "r²SCAN", "starting_structure": "a calculated one from the Alexandria database"}, "values": {"mean_charges_e": {"Au": -0.92, "Ga": 0.48, "Sn": 0.58}, "charges_of_unlike_sites_e": {"Au1": -0.85, "Au2": -0.98, "Sn1": 0.76, "Sn2": 0.49}, "mean_basin_volumes_Å3": {"Au": 24.0, "Ga": 15.4, "Sn": 21.8}}, "ground_state": {"method": "r²SCAN", "program": "our DFT code", "energy_above_hull_meV_per_atom": 101, "magnetic_order": "none"}, "run_times": {"this_property": ["Our DFT code, r²SCAN single point with Bader charges (11 atoms, 400 k-points): 34 s on 4 vCPUs (AMD EPYC)."]}}